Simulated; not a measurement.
{"formula": "Tl2HfSe3", "space_group": "P2_1/m", "property": "large polarons", "method": {"name": "r²SCAN+rVV10, by Fröhlich's model and Feynman's solution of it, from the band masses, the Born charges and the vibrations at Γ, with the response to a field in r²SCAN", "program": "dft", "known_error": "In our tests on six simple semiconductors and halides, the electrons' coupling lay within 20% of the value that follows from measurements in five (listed by Devreese, arXiv:cond-mat/0004497) and was half of it in CuCl (whose measured phonon we took from memory), and holes, edges of d or f bands and compounds of Pb, Bi or Po weren't tested."}, "notes": ["Spin–orbit coupling is left out. Where an edge is made of the levels of Tl or Hf or Se, other than s levels, it can change that carrier's mass severalfold, and the other values change with the mass.", "Masses are in electron masses, at the polar phonons' energy from each band edge, and α is the Fröhlich coupling. The model leaves out short-range forces, which can trap a carrier whatever its α.", "Here k is in the reciprocal vectors of the cell that is given.", "The remaining notes are on the crystal's structure and ground state.", "Without spin–orbit coupling, a narrow gap in r²SCAN+rVV10 of a compound of Sb, Te, Hg or Tl can be too wide as well as too narrow.", "With spin–orbit coupling a gap in r²SCAN+rVV10 is usually too narrow, so it needn't be nearer the real one than the gap without."], "caution": "Some of these results are doubtful; see the notes after them.", "values": {"electron_frohlich_coupling": 1.65, "electron_polaron_binding_meV": 31, "electron_polaron_mass_m_e": 0.9, "hole_frohlich_coupling": 1.17, "hole_polaron_binding_meV": 23, "hole_polaron_mass_m_e": 0.41, "mean_longitudinal_polar_phonon_meV": 19}, "structure": {"cell": {"a": 8.146, "b": 3.882, "c": 10.623, "beta": 97.39}, "sites": [["Tl", "2e", 0.0639, 0.25, 0.1587], ["Tl", "2e", 0.7504, 0.25, 0.5038], ["Hf", "2e", 0.4101, 0.25, 0.8345], ["Se", "2e", 0.1307, 0.25, 0.69], ["Se", "2e", 0.4526, 0.25, 0.2891], ["Se", "2e", 0.6913, 0.25, 0.0139]], "relaxed_in": "r²SCAN+rVV10", "starting_structure": "a measured one from the Crystallography Open Database"}, "ground_state": {"method": "r²SCAN+rVV10", "program": "dft", "energy_above_hull_meV_per_atom": 0, "magnetic_order": "none"}, "notes_on_the_results": {"notes": ["ε∞ is 9.29 and ε₀ is 25.8, and 1/ε∞ − 1/ε₀, as a mean over directions, is 0.0686. The longitudinal polar modes that screen most lie between 10 and 26 meV.", "Electrons, at a point near k = (0.25, 0, 0.3): the conductivity mass is 0.61, and α uses ⟨√m⟩² = 0.76. Summed over the polar modes, α is 1.65, and with a mean phonon of 18 meV the length √(ħ/2mω) is 16.5 Å. The polaron is bound by 31.1 meV, and its mass is 0.90. With the band's anisotropy, the coupling is taken to add to the polaron's mass as α = 2.05 would in a round band. By direction and band, the masses run from about 0.30 to 2.7 or more, so one mass stands for them only roughly. At 0.28 Å⁻¹ from this edge the band is still within 0.03 eV of it, where even the heaviest fitted mass would put it 0.11 eV away. So the band is flatter along that way than the model takes it to be, or has another valley there, and these carriers' values are rough. Another valley at a point near k = (0.5, 0.49, −0.49), 0.07 eV further from the gap, is left out.", "Holes, at the zone-boundary point k = (0.5, 0, −0.5): the conductivity mass is 0.31, and α uses ⟨√m⟩² = 0.40. Summed over the polar modes, α is 1.17, and with a mean phonon of 19 meV the length √(ħ/2mω) is 22.4 Å. The polaron is bound by 22.8 meV, and its mass is 0.41. With the band's anisotropy, the coupling is taken to add to the polaron's mass as α = 1.59 would in a round band. By direction and band, the masses run from about 0.13 to 0.93 or more, so one mass stands for them only roughly.", "With so narrow a calculated gap, ε∞ and a light band's mass can be far off, and the polarons' values with them."]}, "run_times": {"this_property": ["r²SCAN+rVV10 finite-difference Γ-point phonons with their ground state (12 atoms, 120 k-points): 5.3 min on 16 vCPUs (Intel Xeon).", "r²SCAN DFPT permittivity and Born charges with their ground state (12 atoms, 120 k-points, further k-points of its own for the field's response): 9 s on one H100 GPU.", "r²SCAN+rVV10 single point with band energies, 5 runs (12 atoms, 72 k-points): from 9 s (bands at 16 k-points) to 32 s (bands at 197 k-points) on 16 vCPUs, summing to 87 s.", "r²SCAN+rVV10 single point with band energies (12 atoms, 72 k-points, bands at 1 k-point): 24 s on 4 vCPUs (Intel Xeon).", "Together these used 1.8 vCPU-hours and 9 s of an H100."]}}